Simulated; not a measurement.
{"material": "amorphous Sb₃₁Ge₂₉Te₂₇Se₁₃", "family": "selector and phase-change alloys", "design": {"base": "Sb", "second": "Se", "second_percent": 13, "third": "Ge", "third_percent": 29, "fourth": "Te", "fourth_percent": 27}, "nominal_atomic_percent": {"Ge": 29.0, "Sb": 31.0, "Se": 13.0, "Te": 27.0}, "method": "One cell of this glass, which learned potentials quenched from the melt and DFT then relaxed. One cell's values scatter about the glass's. The melts were cooled under a load, which was chosen to bring six trial glasses near their measured densities. So fast a quench leaves more disorder than a real glass has, and the composition may really crystallise or unmix. VASP then calculated the cells in r²SCAN+rVV10 at one k-point, without spin. A cell counts as relaxed if no force is over 0.15 eV/Å. A learned potential proposes how the ions follow a strain or a field, and directions in which it slides are pinned. That can leave one cell's modulus a fifth too high. The moduli are Voigt's averages, an upper bound. Neighbours are counted within 0.4 Å of the sum of their covalent radii but not across four-membered rings, and their means are over the atoms. The mean bond length averages each kind of bond's median. The formation energy is from the elements' crystals and molecules, whose runs had their own cutoff and k-meshes, with no correction. The electrons' responses are plain r²SCAN's. The spectrum is of independent electrons on a finer mesh, with the empty bands raised by HSE06's shift. Tauc's line is fitted where α is 100,000 to 400,000 per cm. The index is at 1550 nm, from that spectrum alone. The index leaves out the defects' absorption, below the Tauc gap or under 0.25 eV in r²SCAN. A nearly gapless cell's index can be a fifth from the others'.", "check_against_measurements": {"summary": "Against measurements on chalcogenide films and glasses, this method's mean error, and its root-mean-square error in a change, were: density 3% low and 4% (32 cases, and 1 with no value); Young's modulus 14% low and 20% (32 cases); index 7% high and 11% (18 cases); dielectric constant κ 4% high and 24% (8 cases, and 2 with no value); Tauc gap 22% low and 29% (27 cases). Over amorphous materials of all sorts, they were 1% high and 2% for 50 bond lengths, and 1% high and 13% for 53 coordination numbers. Between like materials the Tauc gap did no better than predicting no change. There were too few cases to judge dielectric constant κ. No formation energy or thermal conductivity was compared.", "properties": {"density": {"bar": "met", "least_change_taken_as_resolved": "10%"}, "Young's modulus": {"bar": "missed, with an error in a change of 20%, against a bar of 13% and 44% for predicting no change", "least_change_taken_as_resolved": "22%"}, "refractive index": {"bar": "missed, with an error in a change of 11%, against a bar of 3.5% and 22% for predicting no change", "least_change_taken_as_resolved": "13%"}, "mean bond length": {"bar": "missed, with an error in a change of 2.7% among films, against a bar of 2% and 22% for predicting no change", "least_change_taken_as_resolved": "4%"}, "mean coordination number": {"bar": "missed, with an error in a change of 13% (15% among films), against a bar of 10% and 69% for predicting no change", "least_change_taken_as_resolved": "17%"}}, "failed": {"Tauc gap, between like materials": "an error in a change of 29%, against a bar of 9% and 24% for predicting no change"}}, "atoms_in_the_cell": {"Ge": 30, "Sb": 32, "Se": 13, "Te": 28}, "density_g_per_cm3": 5.517, "youngs_modulus_gpa": 23.941, "mean_coordination": 2.932, "mean_bond_length_angstrom": 2.69, "formation_energy_ev_per_atom": 0.027, "bulk_modulus_gpa": 19.789, "shear_modulus_gpa": 9.219, "failures": [], "structure_from_the_learned_potential": {"cubic_cell_side_angstrom": 14.578, "positions_angstrom": {"Ge": [[12.783, 13.469, 3.218], [14.432, 11.937, 10.812], [2.613, 9.597, 11.764], [9.734, 13.715, 4.969], [8.834, 2.876, 9.464], [9.718, 11.446, 1.595], [6.681, 14.075, 10.391], [3.062, 4.4, 9.948], [2.786, 7.895, 3.702], [4.739, 10.958, 8.855], [8.819, 6.896, 8.221], [10.166, 7.865, 1.13], [4.851, 3.303, 11.299], [10.315, 10.39, 3.714], [7.531, 12.463, 1.982], [5.578, 4.259, 7.342], [10.119, 4.765, 8.458], [5.384, 7.768, 9.763], [5.312, 12.08, 11.026], [0.968, 13.424, 6.976], [6.377, 3.018, 9.364], [4.023, 7.238, 1.66], [14.124, 1.42, 1.027], [1.745, 11.272, 3.98], [8.395, 14.494, 3.05], [6.752, 11.319, 4.072], [9.986, 0.779, 8.924], [8.091, 4.271, 4.768], [6.251, 12.798, 14.392], [4.23, 10.951, 4.729]], "Sb": [[2.189, 4.305, 14.456], [11.529, 5.356, 10.627], [5.515, 8.41, 12.676], [6.736, 3.204, 2.689], [8.681, 3.825, 0.575], [6.337, 0.863, 4.583], [1.835, 13.173, 9.534], [13.162, 6.874, 5.947], [4.301, 4.577, 1.944], [7.873, 6.663, 12.444], [11.55, 4.257, 1.187], [3.858, 2.303, 6.03], [11.773, 12.02, 5.266], [5.516, 0.664, 0.888], [12.355, 1.508, 3.182], [11.955, 4.222, 6.514], [3.641, 0.907, 11.819], [12.195, 8.05, 9.77], [14.404, 2.211, 5.124], [0.721, 13.138, 2.313], [3.793, 4.895, 4.742], [5.986, 8.928, 1.011], [10.56, 1.265, 6.347], [0.87, 0.984, 10.818], [11.784, 12.935, 0.803], [8.927, 12.945, 9.481], [9.249, 3.013, 12.09], [11.3, 10.724, 11.985], [1.939, 0.236, 4.852], [11.285, 0.969, 12.539], [3.103, 12.202, 12.471], [13.87, 4.361, 9.319]], "Se": [[1.49, 6.019, 4.423], [4.526, 14.206, 3.07], [4.083, 8.706, 5.538], [5.485, 0.791, 8.766], [2.783, 9.673, 9.28], [6.847, 10.589, 12.095], [9.434, 9.776, 14.483], [12.079, 1.14, 10.043], [8.071, 2.462, 6.346], [8.254, 9.474, 4.59], [0.174, 9.75, 11.722], [1.06, 9.288, 2.876], [7.133, 5.949, 10.038]], "Te": [[14.31, 13.741, 12.766], [5.522, 4.859, 13.285], [7.165, 1.057, 12.494], [10.475, 5.13, 4.264], [0.489, 3.674, 2.083], [13.056, 3.016, 13.597], [0.175, 6.856, 8.256], [4.116, 12.544, 6.827], [11.591, 6.522, 14.062], [1.974, 2.745, 8.152], [7.067, 6.228, 6.212], [9.542, 8.896, 10.719], [11.85, 8.457, 2.996], [12.256, 11.674, 9.43], [0.403, 10.993, 6.22], [9.545, 0.995, 0.988], [7.479, 12.975, 6.127], [2.914, 1.087, 14.516], [1.06, 5.246, 11.4], [11.133, 8.411, 7.145], [13.961, 11.138, 0.628], [2.036, 7.185, 0.002], [7.946, 6.635, 1.79], [4.063, 11.35, 0.497], [9.506, 12.894, 12.263], [3.834, 6.182, 8.156], [6.642, 9.408, 8.041], [13.325, 0.422, 7.07]]}}, "structure_relaxed_by_dft": {"cubic_cell_side_angstrom": 14.756, "positions_angstrom": {"Ge": [[13.014, 13.549, 3.177], [14.67, 12.091, 10.872], [2.657, 9.73, 11.819], [9.8, 13.902, 5.093], [8.974, 3.052, 9.455], [9.773, 11.637, 1.551], [6.846, 14.326, 10.534], [3.248, 4.357, 10.033], [3.049, 7.604, 4.011], [4.926, 11.09, 8.997], [8.948, 7.004, 8.3], [10.108, 8.004, 1.089], [5.035, 3.04, 11.391], [10.322, 10.575, 3.678], [7.56, 12.632, 2.001], [5.533, 4.642, 7.338], [10.301, 4.903, 8.385], [5.578, 7.848, 10.076], [5.501, 12.259, 11.173], [0.873, 13.536, 7.102], [6.486, 3.148, 9.307], [3.943, 7.128, 1.696], [14.523, 1.675, 1.178], [1.788, 11.069, 4.167], [8.513, 14.611, 3.109], [6.842, 11.523, 4.133], [10.119, 0.926, 8.977], [8.223, 4.28, 4.74], [6.349, 13.066, 14.548], [4.364, 10.966, 4.819]], "Sb": [[1.476, 5.057, 14.552], [11.737, 5.507, 10.557], [5.547, 8.648, 13.007], [6.735, 3.447, 2.621], [8.973, 3.494, 0.745], [6.451, 1.07, 4.384], [1.901, 13.312, 9.569], [13.209, 7.073, 5.939], [3.894, 4.413, 1.202], [7.691, 6.568, 13.008], [11.75, 4.373, 1.414], [3.809, 1.645, 6.42], [11.816, 12.198, 5.219], [5.578, 0.816, 0.81], [12.618, 1.435, 3.246], [12.117, 4.372, 6.364], [3.484, 0.702, 12.039], [12.335, 8.26, 9.803], [14.629, 2.1, 5.171], [0.785, 12.873, 2.336], [4.239, 4.091, 4.915], [5.943, 8.896, 1.186], [10.705, 1.298, 6.354], [0.805, 0.89, 10.935], [12.011, 12.921, 0.751], [9.095, 13.251, 9.569], [9.297, 3.321, 12.131], [11.516, 11.077, 12.127], [1.908, 0.022, 4.943], [11.341, 1.259, 12.673], [3.21, 12.374, 12.556], [14.035, 4.648, 9.069]], "Se": [[2.225, 5.689, 5.246], [4.533, 14.624, 2.994], [4.514, 8.7, 5.57], [5.671, 0.823, 8.843], [2.86, 9.962, 9.363], [7.014, 10.688, 12.222], [9.488, 9.952, 14.609], [12.191, 1.308, 10.196], [8.288, 2.447, 6.299], [8.317, 9.652, 4.63], [0.198, 9.886, 11.718], [1.014, 8.825, 3.724], [7.3, 6.097, 10.406]], "Te": [[14.456, 13.801, 12.868], [5.277, 4.977, 13.359], [7.248, 1.285, 12.569], [10.484, 5.455, 4.255], [0.532, 4.016, 2.339], [13.232, 3.152, 13.876], [0.218, 7.128, 8.12], [4.273, 12.596, 6.914], [11.456, 6.475, 14.253], [1.96, 2.773, 8.293], [7.27, 6.303, 6.181], [9.879, 9.063, 11.041], [11.82, 8.604, 2.937], [12.447, 11.887, 9.518], [0.413, 11.059, 6.392], [9.651, 0.779, 0.955], [7.522, 13.174, 6.199], [2.892, 1.327, 14.682], [1.011, 4.926, 11.31], [11.086, 8.526, 7.233], [14.105, 10.989, 0.797], [1.894, 7.795, 0.199], [7.852, 6.754, 1.747], [4.084, 11.688, 0.419], [9.659, 13.196, 12.327], [3.894, 6.428, 8.406], [6.817, 9.465, 8.282], [13.501, 0.372, 7.222]]}}, "run_times": ["melt and quench on a learned NEP in LAMMPS, and an anneal on PET-MAD-S 1.6, 6 runs (97 to 103 atoms): 1,062 to 1,618 s each on 4 vCPUs (AMD EPYC).", "r²SCAN+rVV10 relaxation in VASP, 6 runs (97 to 103 atoms): 740 to 2,829 s each on 16 vCPUs (AMD EPYC, Intel Xeon).", "r²SCAN response to a field in VASP, with no result, 2 runs: 192 to 5,202 s each on 16 vCPUs (AMD EPYC, Intel Xeon).", "r²SCAN+rVV10 elastic constants in VASP, 6 runs (97 to 103 atoms): 633 to 1,099 s each on 16 vCPUs (AMD EPYC, Intel Xeon).", "HSE06 levels in VASP, 4 runs (97 to 103 atoms): 173 to 260 s each on 16 vCPUs (AMD EPYC).", "r²SCAN optical spectrum in VASP, 4 runs (97 to 103 atoms): 551 to 975 s each on 16 vCPUs (AMD EPYC, Intel Xeon).", "r²SCAN response to a field in VASP, 2 runs (97 to 103 atoms): 3,812 to 4,933 s each on 16 vCPUs (AMD EPYC).", "r²SCAN+rVV10 force constants in VASP, 2 runs (97 to 103 atoms): 664 to 893 s each on 16 vCPUs (AMD EPYC, Intel Xeon)."]}